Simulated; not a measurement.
{"formula": "La2RuCu3", "space_group": "Cm", "property": "relaxed structure and formation energy", "method": {"name": "r²SCAN", "program": "dft", "known_error": "On alloys and other crystals with few anions or none in our tests, it missed measured formation enthalpies by 0.05 eV per atom and volumes by 1.5% on average. Its competing phases and elements may have used any of our builds. Put on one zero, their energies agreed within 0.13 meV per atom in nine of ten, but about one magnetic run in fifty ended in another state."}, "notes": ["DFT took every step of the relaxation. No distortion of lower symmetry was looked for, except any that an order of spins or orbitals brings, so the crystal may be unstable against one.", "The hull is built from a list of measured and predicted phases of these elements, in the same method. Most of those were relaxed by a learned potential and then loosely by DFT, which in a few left the potential's cell as it was.", "In our tests the cohesive energies of 22 transition metals missed by 0.4 eV per atom on average, and a compound carries its elements' errors in proportion.", "The states at the Fermi level are averaged over about 0.1 eV.", "A label such as La1 counts that element's sites, in the structure's order.", "The formation energy is relative to double hcp La, hcp Ru and fcc Cu.", "Our list of phases has no other structure of this formula, so none was compared."], "caution": "Some of these results are doubtful; see the notes after them.", "values": {"formation_energy_eV_per_atom": -0.132, "energy_above_hull_meV_per_atom": 63, "cohesive_energy_eV_per_atom": 4.44, "band_gap_eV": 0.0, "states_at_fermi_level_per_eV_per_atom": 0.42, "unenhanced_sommerfeld_coefficient_mJ_per_K2_per_mol_of_atoms": 0.98, "density_g_per_cm3": 7.94, "volume_Å3_per_atom": 19.85, "magnetic_order": "none", "dimensions_of_bonding": 3, "is_polar": true, "nearest_neighbours_Å": {"Cu–Cu": 2.46, "Ru–Cu": 2.52, "La–Ru": 2.85, "La–Cu": 2.98}, "neighbours": {"La1": "9 Cu at 2.98 to 3.27 Å, 2 Ru at 3.10 Å and 4 La (1 at 3.66, 1 at 3.80 and 2 at 3.82 Å) [1 more Ru at 3.70 Å]", "La2": "3 Ru (2 at 2.85 and 1 at 3.21 Å), 9 Cu at 3.01 to 3.39 Å and 4 La (1 at 3.66, 1 at 3.80 and 2 at 3.82 Å)", "Ru": "4 Cu (1 at 2.52, 2 at 2.63 and 1 at 2.91 Å) and 5 La (2 at 2.85, 2 at 3.10 and 1 at 3.21 Å)", "Cu1": "3 Cu (2 at 2.46 and 1 at 2.65 Å), 1 Ru at 2.91 Å and 6 La at 3.01 to 3.39 Å", "Cu2": "2 Ru at 2.63 Å, 2 Cu at 2.65 and 2.75 Å and 6 La at 3.06 to 3.27 Å", "Cu3": "3 Cu (2 at 2.46 and 1 at 2.75 Å), 1 Ru at 2.52 Å and 6 La at 2.98 to 3.34 Å"}, "lowest_mixture_of_other_formulas": [{"formula": "LaCu5", "space_group": "P6/mmm", "share_of_atoms": 0.6, "formation_energy_eV_per_atom": -0.137, "structure_is_from": "the Materials Project"}, {"formula": "La2Ru", "space_group": "Pnma", "share_of_atoms": 0.2, "formation_energy_eV_per_atom": -0.319, "structure_is_from": "OQMD"}, {"formula": "LaRu", "space_group": "P6_3/mmc", "share_of_atoms": 0.2, "formation_energy_eV_per_atom": -0.244, "structure_is_from": "OQMD"}], "energy_above_that_mixture_meV_per_atom": 63, "lower_form_from_a_second_start": {"space_group": "Cm", "cell": {"a": 10.478, "b": 3.995, "c": 7.017, "beta": 123.83}, "sites": [["La", "2a", 0, 0, 0], ["La", "2a", 0.1224, 0, 0.5955], ["Ru", "2a", 0.4515, 0, 0.6663], ["Cu", "2a", 0.3509, 0, 0.2396], ["Cu", "2a", 0.7817, 0, 0.4118], ["Cu", "2a", 0.7251, 0, 0.0207]]}}, "structure": {"cell": {"a": 10.203, "b": 4.225, "c": 7.337, "beta": 131.12}, "sites": [["La", "2a", 0, 0, 0], ["La", "2a", 0.0875, 0, 0.5902], ["Ru", "2a", 0.4201, 0, 0.6292], ["Cu", "2a", 0.3866, 0, 0.2041], ["Cu", "2a", 0.7186, 0, 0.4088], ["Cu", "2a", 0.7229, 0, 0.0377]], "relaxed_in": "r²SCAN", "before_relaxation": {"source": "a calculated one from the Alexandria database", "space_group": "Cm", "cell": {"a": 10.271, "b": 4.274, "c": 7.324, "beta": 131.03}, "sites": [["La", "2a", 0, 0, 0], ["La", "2a", 0.0887, 0, 0.592], ["Ru", "2a", 0.4163, 0, 0.6302], ["Cu", "2a", 0.3868, 0, 0.2046], ["Cu", "2a", 0.7169, 0, 0.4084], ["Cu", "2a", 0.7229, 0, 0.0375]]}}, "notes_on_the_results": {"notes": ["Started from a learned potential's guess instead, DFT relaxes the crystal into another form, with space group Cm and 20.33 Å³ per atom, which is 11 meV per atom lower, and which the energy above the hull doesn't count.", "Neighbours in that form: La1 has 2 Ru at 2.90 Å, 9 Cu at 2.96 to 3.49 Å and 6 La at 3.62 to 4.00 Å. La2 has 3 Ru (2 at 2.90 and 1 at 3.20 Å), 7 Cu at 3.05 to 3.29 Å and 6 La at 3.62 to 4.00 Å [2 more Cu at 3.76 to 3.86 Å]. Ru has 4 Cu (1 at 2.54, 1 at 2.56 and 2 at 2.61 Å) and 5 La (4 at 2.90 and 1 at 3.20 Å). Cu1 has 4 Cu (2 at 2.42 and 2 at 2.64 Å), 1 Ru at 2.56 Å and 5 La (1 at 3.08, 2 at 3.23 and 2 at 3.49 Å). Cu2 has 3 Cu (1 at 2.46 and 2 at 2.64 Å), 2 Ru at 2.61 Å and 6 La at 3.05 to 3.43 Å. Cu3 has 3 Cu (2 at 2.42 and 1 at 2.46 Å), 1 Ru at 2.54 Å and 5 La (1 at 2.96, 2 at 3.03 and 2 at 3.24 Å). The shortest Ru–Ru distance is 4.00 Å.", "The other values and the later notes are of the crystal, and not of that form.", "No lower state came from starting with parallel or opposed spins."]}, "run_times": {"relaxation_and_ground_state": ["The learned potential PET-MAD, first guess at the structure, which DFT may not use (6 atoms): 13 s on 4 vCPUs (AMD EPYC).", "r²SCAN single point, 19 runs (6 atoms): from 13 s (300 k-points, light settings) to 47 s (768 k-points) on 4 vCPUs, summing to 7.4 min.", "r²SCAN single point, 10 runs (12 atoms, spin-polarised, light settings): from 21 s to 32 s (both of those: 144 k-points) on 16 vCPUs (AMD EPYC), summing to 4.2 min.", "r²SCAN relaxation, 2 runs (6 atoms): 14 s (320 k-points, 5 steps) and 18 s (360 k-points, 6 steps) on 16 vCPUs (AMD EPYC).", "r²SCAN relaxation (6 atoms, 144 k-points, 4 steps): 23 s on 4 vCPUs (AMD EPYC).", "r²SCAN single point with band energies (6 atoms, 384 k-points, bands at 514 k-points): 20 s on 16 vCPUs (AMD EPYC).", "Together these used 1.9 vCPU-hours."]}}